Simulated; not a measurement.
{"formula": "CuGa3As2Se2", "space_group": "P-4m2", "property": "point defect", "of": {"defect": "Tb on Cu's site"}, "method": {"name": "r²SCAN supercell at one k-point, searched from several starting structures in PBEsol, corrected for its size, and set against HSE06's band edges, with the 4f electrons of Tb held in the core, as many as Tb³⁺ has", "program": "VASP 6.6.1, with our DFT code for the band edges and the permittivity, and pydefect 0.10.1 for the correction", "known_error": "This sort of defect wasn't checked systematically, but donors' levels deeper than 0.1 eV were 0.4 eV from measured ones on average, and anion vacancies' 0.6 eV; any level at which the 4f shell of Tb gains or loses an electron is missing, and so is any charge that needs one; formation energies were 0.5 eV off for Schottky and Frenkel pairs, nearly all in halides, and a like calculation of neutral oxygen vacancies was 0.8 eV off."}, "notes": ["Charges from +2 to 0 were calculated, in a supercell of 64 atoms whose images lie 11.2 Å apart. There, at one mean-value k-point, away from Γ, VASP relaxed nine defect structures with PBEsol, and then, with r²SCAN, the best at each charge that the defect held. A relaxation stops, often at its first step in the second functional, once it is predicted to gain under 4 meV more in the first or 8 meV in the second, and that gain is counted. One that runs out of steps may have up to 50 meV left. The size correction (after Kumagai and Oba) uses a static permittivity of 11.5 to 12.3 by axis, from our DFT code's perturbation theory with r²SCAN. That functional gives this crystal a direct gap of only 0.30 eV, so the permittivity is a rough one, from a coarse k-mesh that avoids the points of high symmetry.", "The remaining notes are on the crystal's structure and ground state.", "r²SCAN puts Cu's and Ag's filled d levels too high, so such a compound's gap is typically 0.6 to 1.1 eV too narrow, and can close."], "caution": "Some of these results are doubtful; see the notes after them.", "values": {"host_band_gap_eV": 0.97, "stable_charges": [2, 1, 0], "further_charges_may_be_stable": true, "transition_levels": [{"charges": "+2/+1", "above_valence_band_eV": 0.94, "below_conduction_band_eV": 0.03, "kind": "shallow donor"}, {"charges": "+1/0", "above_valence_band_eV": 0.96, "below_conduction_band_eV": 0.01, "kind": "shallow donor"}], "formation_energy_with_fermi_level_at_valence_band_top_eV": {"+2": 1.25, "+1": 2.19, "0": 3.15}, "formation_energy_with_fermi_level_in_mid_gap_eV": 2.22, "growth_for_these_energies": {"favours_the_defect": "most", "chemical_potentials_from_elements_at_0_K_eV": {"Tb": -4.13, "Cu": 0.0}, "in_equilibrium_with": ["the phases into which the crystal would decompose, in its place", "elemental Cu", "solid GaAs from the Materials Project", "solid GaSe from the Materials Project", "solid Tb₂Se₃ (structure by analogy)"]}}, "structure": {"cell": {"a": 3.976, "c": 11.282}, "sites": [["Cu", "1a", 0, 0, 0], ["Ga", "1d", 0, 0, 0.5], ["Ga", "2f", 0.5, 0.5, 0.2484], ["As", "2g", 0, 0.5, 0.3737], ["Se", "2g", 0, 0.5, 0.8801]], "relaxed_in": "r²SCAN", "starting_structure": "a calculated one, made by putting other elements into a structure from the Materials Project or the Crystallography Open Database and relaxing it with the learned potential PET-OMat"}, "ground_state": {"method": "r²SCAN", "program": "our DFT code", "energy_above_hull_meV_per_atom": 9, "magnetic_order": "none"}, "notes_on_the_results": {"notes": ["Aligned by the mean electrostatic potential, HSE06's valence-band top lies 0.48 eV below r²SCAN's, and its conduction-band bottom 0.21 eV above r²SCAN's, whose gap is 0.29 eV with the supercell's settings. Unless it is said below, a deep level stays put while those edges move, so its depth changes by that edge's shift.", "The level (+2/+1) is shallow: no deeper state of its electron was found by a search that began in PBEsol, and a hydrogen-like model with a calculated band mass of 0.083 free-electron masses binds it by roughly 0.031 eV. The level (+1/0) is shallow: no deeper state of its electron was found by a search that began in PBEsol, and a hydrogen-like model with a calculated band mass of 0.083 free-electron masses binds it by under 0.01 eV.", "At a charge of +2, it has 4 Se at 2.69 to 2.73 Å, where Cu had 4 Se at 2.40 Å.", "At a charge of 0 it or the atoms near it can rearrange, but the best such structure that was found misses being stable by 0.15 eV where it comes nearest: it has 4 Se at 2.66 to 2.99 Å and 1 Ga at 2.92 Å, where Cu had 4 Se at 2.40 Å, and lies 0.7 Å off the site, and one Se atom has moved 0.7 Å away from the defect's site.", "These energies put the crystal 9 meV per atom above its competing phases of other formulas, which is within the functional's error, so it is taken as level with them, which narrows the chemical potentials' range or fixes them.", "The 4f electrons of Tb are held in the core, so any band edge, level or trapping that they would bring is left out. No run was made at a negative charge, since the search stops where PBEsol shows no level of the defect's own for more electrons, so such a state isn't ruled out.", "With so narrow a gap in r²SCAN the bands are far from parabolic, so the band mass is rough, and so is a shallow level's depth. Only the nearest neighbours are listed, so longer bonds may be left out."]}, "run_times": {"this_property": ["Our DFT code, r²SCAN single point (8 atoms, 50 k-points): 9 s on 4 vCPUs (AMD EPYC).", "Our DFT code, HSE06 single point with band energies, 2 runs (8 atoms, 147 k-points): 71 s (bands at 2 k-points) and 2.4 min (bands at 5 k-points) on 16 vCPUs (AMD EPYC).", "Our DFT code, HSE06 single point (8 atoms, 147 k-points): 47 s on 16 vCPUs (AMD EPYC).", "Our DFT code, r²SCAN single point with band energies (8 atoms, 150 k-points, bands at 4 k-points): 14 s on 4 vCPUs (AMD EPYC).", "Our DFT code, r²SCAN DFPT permittivity and Born charges with their ground state (8 atoms, 50 k-points): 4.5 min on 4 vCPUs (AMD EPYC).", "Our DFT code, r²SCAN DFPT Γ-point phonons with their ground state (8 atoms, 50 k-points): 24 min on 4 vCPUs (AMD EPYC).", "pydefect, finite-size charge corrections, 5 runs: 2 to 3 s each on 4 vCPUs (AMD EPYC), summing to 11 s.", "Its runs, timed or not, include those on the perfect crystal, and any on an element, but not those behind its hull of competing phases."]}}